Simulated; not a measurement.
{"material": "amorphous Sc₀.₉Ta₀.₁O₁.₆ on GaN", "family": "amorphous insulators on GaN and silicon carbide", "design": {"channel": "GaN", "host": "Sc", "guest": "Ta", "share": 0.1, "nitrogen": 0}, "what": "one cell of amorphous Sc₀.₉Ta₀.₁O₁.₆", "formula": "Sc36Ta4O64", "method": "Quenched from the melt with the learned potential PET-MAD, which also gave the vibrations, and relaxed with its cell in r²SCAN (our DFT code). The gap with vibrations is from one snapshot, so its difference from the gap at rest is noisy. A gap is at Γ. It passes over one filled level for every 20 anions, and up to as many empty ones that are spread over fewer than ten atoms. The number of empty levels that are passed over is 1 in r²SCAN, 2 in HSE06, and in dielectric-dependent PBE0 2 at rest and 1 in the snapshot. So those four gaps may not all end on the same level. With 1 empty level passed over in each, and the same filled ones, the gaps would be 4.08, 5.21, 5.88 and 5.67 eV. Our DFT code is version 0.2.0, and VASP is version 6.6.1, in our patched build r10. PET-MAD gives forces in two ways, as the gradient of its energy and by a quicker direct prediction, which needn't agree with it. This cell was quenched with the gradient, and the glasses in the method's own check against measurements with the direct forces. The optical permittivity is from r²SCAN in VASP.", "check_against_measurements": {"summary": "Barriers for holes were compared with 18 photoemission values from three groups, mostly of simple oxides on GaN. A change of insulator within one group's values was 0.63 eV off, against 1.03 eV for predicting no change, but among the metal oxides alone it was hardly better than predicting no change. Barriers for electrons failed the same check (1.6 eV off, no better than no change), and oxynitrides, the interface's own dipole and the other properties are unchecked.", "properties": {"barrier for holes": {"bar": "missed, with an error in a change of 0.63 eV, where 0.5 was allowed and predicting no change gives 1.03", "least_change_taken_as_resolved": "0.65 eV"}}, "failed": {"barrier for electrons": "an error in a change of 1.63 eV, against a bar of 0.50 and 1.60 for predicting no change"}}, "known_limit": "Against 12 measured cases on GaN and SiC, ten of this method's conduction edges were within about 0.8 eV, as often high as low. MgO's was about 3 eV too low, and that of an oxide of Al and Ti 1.5 eV too high. So a change in the barrier for electrons between insulators was no better than predicting none.", "caveats": ["By our own rule, a cell is partly crystallised if its cations' strongest Bragg peak is over half a perfect crystal's. Glassy ones have 0.15 to 0.4 of it, and some lie between.", "The hybrid's gaps of these glasses can miss those of real films by about 2 eV either way. Silica's is 9.9 eV against a measured 8.9 (Afanas'ev and Stesmans, 2000), and MgO's barriers on GaN are 2.3 eV for holes and 0.1 for electrons, against a measured 1.2 and 2.8 (Supardan and colleagues, 2019)."], "quench_ps": 14.1, "partly_crystallised": false, "density_g_cm3": 4.314, "optical_permittivity_zz": 4.172, "gap_ev": {"r2scan": 4.081, "hse06": 5.268, "dielectric_dependent_pbe0": 5.938, "dielectric_dependent_pbe0_with_vibrations": 5.672}, "cations": {"Sc": {"anions_around": 5.972, "median_bond_angstrom": 2.112}, "Ta": {"anions_around": 5.5, "median_bond_angstrom": 1.942}}, "largest_force_left_ev_angstrom": 0.033, "structure_from_learned_potential": {"lattice_angstrom": [[10.913, 0.0, 0.0], [0.0, 10.913, 0.0], [0.0, 0.0, 10.913]], "sites_fractional": [["O", 0.5161, 0.6716, 0.0972], ["O", 0.8003, 0.3377, 0.215], ["O", 0.707, 0.6022, 0.7571], ["O", 0.7227, 0.7383, 0.988], ["O", 0.214, 0.48, 0.3845], ["O", 0.2618, 0.5488, 0.6198], ["Sc", 0.5326, 0.9988, 0.8405], ["Sc", 0.2038, 0.6306, 0.2558], ["Sc", 0.0993, 0.5462, 0.7179], ["O", 0.4578, 0.1124, 0.5264], ["Sc", 0.2999, 0.2725, 0.8504], ["O", 0.4951, 0.9027, 0.9992], ["O", 0.9598, 0.3462, 0.0278], ["Sc", 0.7031, 0.6891, 0.1815], ["Sc", 0.3081, 0.2315, 0.556], ["O", 0.7956, 0.9257, 0.1524], ["Sc", 0.8118, 0.5884, 0.9135], ["Ta", 0.3658, 0.5342, 0.4841], ["O", 0.6284, 0.1682, 0.0585], ["O", 0.0851, 0.5813, 0.1144], ["Sc", 0.7258, 0.895, 0.3766], ["Sc", 0.0815, 0.1966, 0.1008], ["Sc", 0.4276, 0.781, 0.2292], ["O", 0.5965, 0.8375, 0.246], ["O", 0.9809, 0.4875, 0.5708], ["O", 0.4407, 0.3605, 0.9496], ["Sc", 0.9536, 0.8077, 0.7073], ["O", 0.2701, 0.7872, 0.1191], ["O", 0.3128, 0.2043, 0.3577], ["O", 0.8399, 0.5669, 0.1008], ["Sc", 0.3076, 0.9636, 0.0335], ["O", 0.083, 0.339, 0.2372], ["O", 0.24, 0.126, 0.713], ["O", 0.9238, 0.4764, 0.8051], ["Sc", 0.4947, 0.489, 0.1093], ["O", 0.8709, 0.0104, 0.4031], ["Sc", 0.6229, 0.9916, 0.1316], ["O", 0.1952, 0.6622, 0.8305], ["O", 0.1327, 0.2426, 0.5214], ["Sc", 0.9948, 0.3095, 0.8418], ["O", 0.0863, 0.7317, 0.3617], ["O", 0.9265, 0.5047, 0.3325], ["O", 0.4245, 0.3018, 0.7101], ["Sc", 0.985, 0.951, 0.2329], ["Sc", 0.2786, 0.3545, 0.2364], ["Sc", 0.4422, 0.9216, 0.5352], ["Sc", 0.8581, 0.8676, 0.9869], ["O", 0.3888, 0.101, 0.9125], ["O", 0.6239, 0.5341, 0.2516], ["O", 0.3244, 0.5135, 0.1636], ["Sc", 0.8083, 0.1696, 0.3159], ["O", 0.9462, 0.721, 0.8761], ["Sc", 0.6555, 0.7012, 0.602], ["Sc", 0.8083, 0.4717, 0.6565], ["O", 0.9308, 0.9629, 0.8287], ["O", 0.0883, 0.1573, 0.9113], ["O", 0.8155, 0.2268, 0.8873], ["O", 0.3473, 0.8991, 0.378], ["O", 0.4294, 0.3747, 0.479], ["O", 0.369, 0.6586, 0.3572], ["O", 0.8263, 0.7817, 0.5872], ["O", 0.1633, 0.0299, 0.1461], ["Sc", 0.0453, 0.3788, 0.4352], ["Sc", 0.577, 0.2482, 0.6044], ["O", 0.6755, 0.3583, 0.7031], ["O", 0.8122, 0.7397, 0.3285], ["O", 0.601, 0.8493, 0.504], ["Ta", 0.9647, 0.465, 0.1631], ["O", 0.0647, 0.9532, 0.6332], ["Sc", 0.4463, 0.2081, 0.0618], ["Sc", 0.7291, 0.4416, 0.3587], ["O", 0.9374, 0.1214, 0.1865], ["Ta", 0.1151, 0.0356, 0.7859], ["O", 0.4177, 0.0489, 0.1733], ["O", 0.9497, 0.1573, 0.7012], ["O", 0.6553, 0.0972, 0.7007], ["O", 0.3034, 0.8305, 0.6111], ["Sc", 0.7472, 0.3054, 0.0431], ["O", 0.6638, 0.4527, 0.9698], ["O", 0.483, 0.6192, 0.5839], ["Sc", 0.5083, 0.1961, 0.3439], ["O", 0.1567, 0.3788, 0.7958], ["Sc", 0.1224, 0.7336, 0.9867], ["O", 0.1107, 0.9959, 0.3939], ["O", 0.4741, 0.3202, 0.2089], ["O", 0.7144, 0.9865, 0.9039], ["O", 0.9081, 0.254, 0.4432], ["O", 0.0601, 0.7096, 0.6032], ["Sc", 0.2648, 0.0405, 0.2982], ["Sc", 0.1607, 0.8395, 0.4959], ["Sc", 0.549, 0.7365, 0.9271], ["Sc", 0.3494, 0.6906, 0.7254], ["O", 0.1878, 0.9164, 0.8859], ["Sc", 0.5464, 0.4422, 0.819], ["O", 0.5081, 0.8382, 0.7589], ["O", 0.6526, 0.2821, 0.4309], ["O", 0.4574, 0.6001, 0.8476], ["O", 0.0104, 0.8436, 0.0819], ["Ta", 0.8034, 0.0916, 0.7912], ["Sc", 0.0032, 0.1067, 0.5102], ["O", 0.7443, 0.5592, 0.5075], ["Sc", 0.9269, 0.6604, 0.456], ["O", 0.644, 0.0715, 0.3035], ["O", 0.2584, 0.2573, 0.0763]]}, "structure_after_r2scan": {"lattice_angstrom": [[10.855, -0.003, 0.228], [-0.003, 11.003, 0.027], [0.228, 0.027, 10.852]], "sites_fractional": [["O", 0.5157, 0.6674, 0.1008], ["O", 0.8019, 0.3398, 0.2195], ["O", 0.7007, 0.6022, 0.7673], ["O", 0.7238, 0.7389, 0.9949], ["O", 0.2109, 0.4818, 0.3844], ["O", 0.2621, 0.5525, 0.6157], ["Sc", 0.5362, 0.9871, 0.8373], ["Sc", 0.2014, 0.6283, 0.2531], ["Sc", 0.0981, 0.5477, 0.7172], ["O", 0.4607, 0.1168, 0.5261], ["Sc", 0.3004, 0.2692, 0.8483], ["O", 0.4909, 0.8916, 0.9932], ["O", 0.9633, 0.345, 0.0278], ["Sc", 0.698, 0.6847, 0.1858], ["Sc", 0.308, 0.2368, 0.554], ["O", 0.7975, 0.9326, 0.1573], ["Sc", 0.8122, 0.5895, 0.9175], ["Ta", 0.3674, 0.5388, 0.4762], ["O", 0.63, 0.1721, 0.0625], ["O", 0.0828, 0.5806, 0.1144], ["Sc", 0.7248, 0.8992, 0.3654], ["Sc", 0.0815, 0.1986, 0.0992], ["Sc", 0.4239, 0.7884, 0.2198], ["O", 0.5943, 0.8393, 0.2409], ["O", 0.9796, 0.4933, 0.5716], ["O", 0.4394, 0.3537, 0.9457], ["Sc", 0.956, 0.8096, 0.7086], ["O", 0.2671, 0.7843, 0.1135], ["O", 0.3156, 0.2006, 0.3584], ["O", 0.8367, 0.561, 0.1021], ["Sc", 0.3042, 0.9607, 0.0272], ["O", 0.0815, 0.3402, 0.2379], ["O", 0.2444, 0.1265, 0.7081], ["O", 0.923, 0.4758, 0.8076], ["Sc", 0.4959, 0.4863, 0.1122], ["O", 0.8676, 0.0123, 0.4052], ["Sc", 0.6248, 0.9937, 0.1256], ["O", 0.1936, 0.6605, 0.8281], ["O", 0.1315, 0.2436, 0.5192], ["Sc", 0.9958, 0.3089, 0.8399], ["O", 0.0855, 0.7353, 0.3609], ["O", 0.9243, 0.5058, 0.3355], ["O", 0.4257, 0.3046, 0.705], ["Sc", 0.9889, 0.9531, 0.2336], ["Sc", 0.2774, 0.3524, 0.2407], ["Sc", 0.4421, 0.9269, 0.5251], ["Sc", 0.86, 0.8664, 0.9916], ["O", 0.3944, 0.0968, 0.9072], ["O", 0.6184, 0.531, 0.2597], ["O", 0.3207, 0.5077, 0.1606], ["Sc", 0.8078, 0.1719, 0.3218], ["O", 0.9474, 0.7213, 0.8773], ["Sc", 0.6498, 0.7112, 0.6109], ["Sc", 0.8056, 0.478, 0.6604], ["O", 0.9322, 0.9654, 0.8345], ["O", 0.0946, 0.1598, 0.9087], ["O", 0.8161, 0.226, 0.8929], ["O", 0.3425, 0.9022, 0.3759], ["O", 0.4246, 0.3787, 0.4671], ["O", 0.3631, 0.6636, 0.3498], ["O", 0.8272, 0.7772, 0.5957], ["O", 0.161, 0.0281, 0.143], ["Sc", 0.0422, 0.3802, 0.4375], ["Sc", 0.5818, 0.2412, 0.6103], ["O", 0.6784, 0.3559, 0.705], ["O", 0.8087, 0.7395, 0.3284], ["O", 0.6032, 0.8537, 0.502], ["Ta", 0.9628, 0.4622, 0.165], ["O", 0.0674, 0.9545, 0.6317], ["Sc", 0.4463, 0.2047, 0.0588], ["Sc", 0.7272, 0.4453, 0.3664], ["O", 0.9398, 0.1235, 0.1914], ["Ta", 0.1175, 0.0357, 0.7832], ["O", 0.4165, 0.0396, 0.1642], ["O", 0.9536, 0.1557, 0.705], ["O", 0.6601, 0.0934, 0.7063], ["O", 0.3084, 0.834, 0.613], ["Sc", 0.7462, 0.3099, 0.0479], ["O", 0.6583, 0.4538, 0.9747], ["O", 0.4836, 0.6208, 0.5752], ["Sc", 0.5113, 0.203, 0.346], ["O", 0.1589, 0.3777, 0.7901], ["Sc", 0.1219, 0.7299, 0.988], ["O", 0.1089, 0.9951, 0.3917], ["O", 0.4735, 0.3188, 0.2053], ["O", 0.7117, 0.9873, 0.9148], ["O", 0.906, 0.2539, 0.4491], ["O", 0.0635, 0.7116, 0.6033], ["Sc", 0.2644, 0.0432, 0.2925], ["Sc", 0.1664, 0.8398, 0.4924], ["Sc", 0.5529, 0.7267, 0.9251], ["Sc", 0.3508, 0.6879, 0.7222], ["O", 0.1883, 0.9166, 0.881], ["Sc", 0.5461, 0.4421, 0.8193], ["O", 0.5273, 0.8249, 0.7536], ["O", 0.6535, 0.2827, 0.4344], ["O", 0.4531, 0.5976, 0.8474], ["O", 0.0099, 0.8416, 0.0839], ["Ta", 0.805, 0.0916, 0.7983], ["Sc", 0.0028, 0.1069, 0.5099], ["O", 0.7419, 0.5626, 0.5131], ["Sc", 0.9248, 0.664, 0.457], ["O", 0.6412, 0.0748, 0.3011], ["O", 0.2607, 0.251, 0.0818]]}, "run_times": ["r²SCAN and HSE06 on the channel's crystal in our DFT code (4 atoms): 11 s on 16 vCPUs (Intel Xeon).", "melt and quench of the insulator on the channel with PET-MAD, 10 runs (286 atoms): 874 to 1,644 s each on 16 vCPUs (AMD EPYC, Intel Xeon).", "r²SCAN relaxation of the stack in our DFT code, 10 runs (376 atoms): 306 to 692 s each on 16 vCPUs (AMD EPYC, Intel Xeon).", "melt, quench and vibrations of the glass with PET-MAD, on its energy's gradient, 6 runs (104 atoms): 2,960 to 3,583 s each on 4 vCPUs (AMD EPYC).", "r²SCAN relaxation of the glass in our DFT code, 6 runs (104 atoms): 109 to 654 s each on 16 vCPUs (AMD EPYC, Intel Xeon).", "levels of the glass in our DFT code, once with HSE06 and twice with dielectric-dependent PBE0, 6 runs (104 atoms): 210 to 414 s each on 16 vCPUs (AMD EPYC)."]}